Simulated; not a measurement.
{"formula": "W2CoB2", "space_group": "Immm", "property": "core-level shift in X-ray photoemission", "of": {"line": "Co 2p", "reference": "CoTe₂, in space group 164"}, "method": {"name": "r²SCAN without spin–orbit coupling, with a core electron lifted to the Fermi level on one atom in a supercell of 40 atoms, and the valence electrons relaxed (ΔSCF). Our own script subtracts the reference crystal's result", "program": "VASP 6.6.1", "known_error": "In our tests on 43 lines of metals it missed the measured shifts by 0.3 eV on average, and Pd's and Pt's in intermetallics were about 0.6 too high."}, "notes": ["A positive shift is a higher binding energy than the reference's. The initial-state part is from the level's depth in the ground state, and the screening part is positive where the hole is screened less well than in the reference. Satellites, vibrations and surfaces are left out.", "The level's depth is from the crystal's own cell, and the screening part from two runs of the supercell with the same settings, with the hole and without. There the hole's atom is a species of its own, and the others may have softer PAW files.", "The reference was calculated at its structure as relaxed in r²SCAN+rVV10."], "structure": {"cell": {"a": 3.167, "b": 4.54, "c": 7.067}, "sites": [["W", "4i", 0, 0, 0.2988], ["Co", "2b", 0, 0.5, 0.5], ["B", "4g", 0, 0.2931, 0]], "relaxed_in": "r²SCAN", "starting_structure": "a measured one from the Crystallography Open Database"}, "values": {"binding_energy_from_the_fermi_level_eV": 778.49, "binding_energy_shift_eV": 0.43, "initial_state_part_eV": 0.61, "screening_part_eV": -0.18, "counted_from": "the Fermi level", "reference_counted_from": "the Fermi level"}, "ground_state": {"method": "r²SCAN", "program": "our DFT code", "energy_above_hull_meV_per_atom": 0, "magnetic_order": "none"}, "run_times": {"this_property": ["VASP, r²SCAN ground state with its core levels, 2 runs: 81 s (5 atoms, 1,728 k-points) and 1.9 min (3 atoms, 3,600 k-points) on 16 vCPUs (AMD EPYC).", "VASP, r²SCAN ΔSCF core-level binding energy from a ground state and a core-hole run, 2 runs: 12 min (40 atoms, 4×4×4 k-mesh) and 18 min (54 atoms, 25 k-points) on 16 vCPUs (AMD EPYC).", "Together these used 8.9 vCPU-hours.", "Its runs, timed or not, include those on its reference."]}}